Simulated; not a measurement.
{"material": "amorphous Hf₀.₉Al₀.₁O₁.₉₅ on GaN", "family": "amorphous insulators on GaN and silicon carbide", "design": {"channel": "GaN", "host": "Hf", "guest": "Al", "share": 0.1, "nitrogen": 0}, "what": "one cell of amorphous Hf₀.₉Al₀.₁O₁.₉₅", "formula": "Al4Hf31O68", "method": "Quenched from the melt with the learned potential PET-MAD, which also gave the vibrations, and relaxed with its cell in r²SCAN (our DFT code). The gap with vibrations is from one snapshot, so its difference from the gap at rest is noisy. A gap is at Γ. It passes over one filled level for every 20 anions, and up to as many empty ones that are spread over fewer than ten atoms. The optical permittivity is from r²SCAN in VASP.", "check_against_measurements": {"summary": "Barriers for holes were compared with 18 photoemission values from three groups, mostly of simple oxides on GaN. A change of insulator within one group's values was 0.63 eV off, against 1.03 eV for predicting no change, but among the metal oxides alone it was hardly better than predicting no change. Barriers for electrons failed the same check (1.6 eV off, no better than no change), and oxynitrides, the interface's own dipole and the other properties are unchecked.", "properties": {"barrier for holes": {"bar": "missed, with an error in a change of 0.63 eV, where 0.5 was allowed and predicting no change gives 1.03", "least_change_taken_as_resolved": "0.65 eV"}}, "failed": {"barrier for electrons": "an error in a change of 1.63 eV, against a bar of 0.50 and 1.60 for predicting no change"}}, "known_limit": "Against 12 measured cases on GaN and SiC, ten of this method's conduction edges were within about 0.8 eV, as often high as low. MgO's was about 3 eV too low, and that of an oxide of Al and Ti 1.5 eV too high. So a change in the barrier for electrons between insulators was no better than predicting none.", "caveats": ["By our own rule, a cell is partly crystallised if its cations' strongest Bragg peak is over half a perfect crystal's. Glassy ones have 0.15 to 0.4 of it, and some lie between.", "The hybrid's gaps of these glasses can miss those of real films by about 2 eV either way. Silica's is 9.9 eV against a measured 8.9 (Afanas'ev and Stesmans, 2000), and MgO's barriers on GaN are 2.3 eV for holes and 0.1 for electrons, against a measured 1.2 and 2.8 (Supardan and colleagues, 2019)."], "quench_ps": 13.8, "partly_crystallised": false, "density_g_cm3": 8.505, "optical_permittivity_zz": 4.026, "gap_ev": {"r2scan": 4.668, "hse06": 5.762, "dielectric_dependent_pbe0": 6.504, "dielectric_dependent_pbe0_with_vibrations": 6.088}, "cations": {"Al": {"anions_around": 4.25, "median_bond_angstrom": 1.796}, "Hf": {"anions_around": 6.258, "median_bond_angstrom": 2.098}}, "largest_force_left_ev_angstrom": 0.048, "structure_from_learned_potential": {"lattice_angstrom": [[10.955, 0.0, 0.0], [0.0, 10.955, 0.0], [0.0, 0.0, 10.955]], "sites_fractional": [["O", 0.6452, 0.8655, 0.6886], ["Hf", 0.6028, 0.2393, 0.4475], ["Hf", 0.3817, 0.6023, 0.6087], ["O", 0.573, 0.0871, 0.7967], ["Hf", 0.8949, 0.0818, 0.4722], ["O", 0.0368, 0.7411, 0.5554], ["O", 0.133, 0.0481, 0.2629], ["Hf", 0.072, 0.9076, 0.6117], ["O", 0.1074, 0.6946, 0.9582], ["O", 0.9623, 0.1498, 0.1228], ["Hf", 0.1351, 0.214, 0.1552], ["O", 0.3233, 0.5027, 0.4571], ["O", 0.5761, 0.8834, 0.9268], ["O", 0.9752, 0.4093, 0.7322], ["Hf", 0.5605, 0.5384, 0.8878], ["Hf", 0.1199, 0.5528, 0.0839], ["O", 0.668, 0.6539, 0.8099], ["O", 0.9162, 0.2562, 0.5509], ["Hf", 0.2185, 0.1013, 0.4262], ["O", 0.765, 0.3495, 0.2196], ["O", 0.6333, 0.1185, 0.2879], ["Hf", 0.7262, 0.0298, 0.6935], ["O", 0.3266, 0.0381, 0.7995], ["O", 0.7456, 0.9988, 0.0873], ["O", 0.4622, 0.0071, 0.6116], ["O", 0.3831, 0.7669, 0.7131], ["O", 0.9857, 0.9144, 0.4128], ["O", 0.3125, 0.8619, 0.9446], ["O", 0.2522, 0.5255, 0.9554], ["O", 0.56, 0.6028, 0.5663], ["Hf", 0.4567, 0.8195, 0.0675], ["Hf", 0.4724, 0.9144, 0.7773], ["Hf", 0.4592, 0.149, 0.2029], ["O", 0.7796, 0.7292, 0.4875], ["O", 0.0688, 0.0936, 0.5433], ["O", 0.4612, 0.4375, 0.0399], ["O", 0.023, 0.3597, 0.2685], ["Hf", 0.6912, 0.5678, 0.4531], ["O", 0.136, 0.3661, 0.0499], ["Hf", 0.6715, 0.9279, 0.2546], ["O", 0.2327, 0.9324, 0.5141], ["O", 0.3622, 0.7526, 0.2037], ["O", 0.6752, 0.5394, 0.0582], ["O", 0.715, 0.1031, 0.5179], ["O", 0.2255, 0.5385, 0.2386], ["Hf", 0.3087, 0.349, 0.9536], ["Al", 0.9892, 0.7956, 0.9035], ["O", 0.0271, 0.5589, 0.4304], ["O", 0.2208, 0.2613, 0.3256], ["Hf", 0.2803, 0.6801, 0.8614], ["Hf", 0.1597, 0.4297, 0.3856], ["O", 0.1981, 0.6154, 0.7007], ["Hf", 0.642, 0.2382, 0.8838], ["Hf", 0.3825, 0.6178, 0.3164], ["O", 0.048, 0.7596, 0.2336], ["Hf", 0.8112, 0.3642, 0.6629], ["O", 0.4456, 0.6726, 0.9564], ["O", 0.6747, 0.4043, 0.812], ["Hf", 0.952, 0.0902, 0.9387], ["Hf", 0.0927, 0.2564, 0.666], ["O", 0.1036, 0.8973, 0.8009], ["O", 0.3908, 0.0632, 0.3644], ["O", 0.2379, 0.2889, 0.7912], ["O", 0.8474, 0.054, 0.2948], ["Hf", 0.9467, 0.7271, 0.3884], ["Hf", 0.992, 0.9343, 0.2115], ["O", 0.8059, 0.2103, 0.9739], ["O", 0.5054, 0.2606, 0.5885], ["Al", 0.8941, 0.4455, 0.2351], ["O", 0.1302, 0.4113, 0.5649], ["Hf", 0.785, 0.6703, 0.1269], ["Hf", 0.7745, 0.1727, 0.1546], ["O", 0.8856, 0.9619, 0.618], ["Al", 0.7308, 0.8955, 0.9653], ["Hf", 0.0372, 0.562, 0.6292], ["Hf", 0.4211, 0.9076, 0.4705], ["O", 0.7627, 0.2054, 0.7415], ["O", 0.9966, 0.9199, 0.0213], ["O", 0.1457, 0.0997, 0.9888], ["O", 0.6299, 0.7775, 0.1389], ["Hf", 0.5857, 0.4162, 0.1672], ["O", 0.8325, 0.7661, 0.9817], ["O", 0.5967, 0.2348, 0.0815], ["Hf", 0.3898, 0.189, 0.7098], ["O", 0.4144, 0.5274, 0.7734], ["O", 0.817, 0.9772, 0.854], ["O", 0.8276, 0.8187, 0.2497], ["O", 0.4982, 0.9806, 0.1523], ["Al", 0.211, 0.9841, 0.8972], ["O", 0.5584, 0.5524, 0.3021], ["O", 0.3709, 0.7286, 0.4608], ["O", 0.5022, 0.3085, 0.3022], ["O", 0.9321, 0.7222, 0.7649], ["O", 0.8234, 0.5483, 0.6112], ["O", 0.2598, 0.201, 0.5776], ["O", 0.9362, 0.5399, 0.1074], ["Hf", 0.77, 0.7212, 0.6834], ["O", 0.8191, 0.5771, 0.3022], ["O", 0.5765, 0.8686, 0.3911], ["O", 0.7078, 0.3825, 0.4884], ["O", 0.3245, 0.2198, 0.0978], ["O", 0.4586, 0.2806, 0.8608], ["O", 0.0162, 0.1458, 0.7845]]}, "structure_after_r2scan": {"lattice_angstrom": [[10.923, 0.145, -0.014], [0.145, 11.118, -0.336], [-0.014, -0.336, 10.83]], "sites_fractional": [["O", 0.6499, 0.8589, 0.6864], ["Hf", 0.5986, 0.2347, 0.4504], ["Hf", 0.3918, 0.6053, 0.6158], ["O", 0.5741, 0.0786, 0.7951], ["Hf", 0.8972, 0.0858, 0.4665], ["O", 0.0397, 0.7495, 0.5612], ["O", 0.1264, 0.0496, 0.2555], ["Hf", 0.0797, 0.9168, 0.6011], ["O", 0.1012, 0.6982, 0.9561], ["O", 0.958, 0.172, 0.1114], ["Hf", 0.1311, 0.2205, 0.1505], ["O", 0.3265, 0.5121, 0.4592], ["O", 0.5699, 0.8783, 0.928], ["O", 0.9745, 0.4139, 0.7342], ["Hf", 0.5584, 0.5364, 0.8994], ["Hf", 0.1117, 0.5719, 0.0913], ["O", 0.6627, 0.6513, 0.8264], ["O", 0.9104, 0.2573, 0.5466], ["Hf", 0.2199, 0.1062, 0.4175], ["O", 0.7657, 0.3516, 0.2133], ["O", 0.639, 0.1249, 0.2836], ["Hf", 0.7278, 0.0236, 0.6817], ["O", 0.3277, 0.0274, 0.8028], ["O", 0.7421, 0.9979, 0.0823], ["O", 0.4588, 0.9911, 0.6034], ["O", 0.3823, 0.7609, 0.732], ["O", 0.993, 0.9075, 0.408], ["O", 0.2997, 0.8591, 0.9644], ["O", 0.2482, 0.5299, 0.9647], ["O", 0.5763, 0.6099, 0.5795], ["Hf", 0.454, 0.8253, 0.0772], ["Hf", 0.4785, 0.9089, 0.7699], ["Hf", 0.4596, 0.1567, 0.1981], ["O", 0.7858, 0.7187, 0.4938], ["O", 0.0708, 0.1001, 0.5362], ["O", 0.4586, 0.4384, 0.046], ["O", 0.0237, 0.3706, 0.2683], ["Hf", 0.6966, 0.5584, 0.4515], ["O", 0.1393, 0.3725, 0.0589], ["Hf", 0.6793, 0.9346, 0.252], ["O", 0.2345, 0.9366, 0.494], ["O", 0.3805, 0.7823, 0.2415], ["O", 0.6713, 0.5371, 0.0664], ["O", 0.7155, 0.0951, 0.5081], ["O", 0.2279, 0.5487, 0.2424], ["Hf", 0.3046, 0.3533, 0.961], ["Al", 0.9833, 0.7964, 0.8985], ["O", 0.0305, 0.5654, 0.4366], ["O", 0.219, 0.2628, 0.3246], ["Hf", 0.278, 0.6772, 0.8715], ["Hf", 0.1632, 0.4356, 0.3861], ["O", 0.1998, 0.6145, 0.7037], ["Hf", 0.6375, 0.2354, 0.8768], ["Hf", 0.3806, 0.6247, 0.321], ["O", 0.0501, 0.7358, 0.2189], ["Hf", 0.8096, 0.3633, 0.6688], ["O", 0.4401, 0.6692, 0.9774], ["O", 0.6734, 0.4012, 0.8178], ["Hf", 0.9541, 0.0865, 0.9299], ["Hf", 0.0925, 0.2623, 0.668], ["O", 0.0964, 0.9022, 0.7984], ["O", 0.3955, 0.0734, 0.3598], ["O", 0.2333, 0.285, 0.7975], ["O", 0.8587, 0.0512, 0.283], ["Hf", 0.9445, 0.7256, 0.3938], ["Hf", 0.0022, 0.9189, 0.2103], ["O", 0.7967, 0.1943, 0.9641], ["O", 0.5041, 0.2442, 0.597], ["Al", 0.8932, 0.4457, 0.2202], ["O", 0.1275, 0.4093, 0.5619], ["Hf", 0.7844, 0.6718, 0.1215], ["Hf", 0.7745, 0.171, 0.1485], ["O", 0.8946, 0.9741, 0.611], ["Al", 0.7284, 0.8954, 0.9561], ["Hf", 0.0356, 0.5685, 0.6347], ["Hf", 0.4225, 0.9055, 0.4445], ["O", 0.754, 0.2012, 0.729], ["O", 0.995, 0.9208, 0.0226], ["O", 0.142, 0.0977, 0.9865], ["O", 0.6302, 0.7796, 0.1405], ["Hf", 0.5856, 0.4146, 0.1712], ["O", 0.831, 0.7673, 0.979], ["O", 0.594, 0.2355, 0.0792], ["Hf", 0.3854, 0.1771, 0.7129], ["O", 0.4165, 0.5284, 0.7777], ["O", 0.82, 0.9655, 0.8448], ["O", 0.8333, 0.8166, 0.2497], ["O", 0.5027, 0.9871, 0.1517], ["Al", 0.2118, 0.9774, 0.8988], ["O", 0.555, 0.5526, 0.31], ["O", 0.3851, 0.731, 0.4761], ["O", 0.5024, 0.3119, 0.306], ["O", 0.9284, 0.7055, 0.7624], ["O", 0.8214, 0.5381, 0.609], ["O", 0.2609, 0.1991, 0.5791], ["O", 0.9317, 0.5348, 0.0941], ["Hf", 0.7571, 0.7043, 0.6908], ["O", 0.8205, 0.5779, 0.2974], ["O", 0.5924, 0.8801, 0.392], ["O", 0.6972, 0.3781, 0.4932], ["O", 0.3235, 0.2194, 0.0928], ["O", 0.4547, 0.2787, 0.8601], ["O", 0.01, 0.1569, 0.7817]]}, "run_times": ["r²SCAN and HSE06 on the channel's crystal in our DFT code (4 atoms): 11 s on 16 vCPUs (Intel Xeon).", "melt, quench and vibrations of the glass with PET-MAD, 6 runs (103 atoms): 2,058 to 2,235 s each on 4 vCPUs (AMD EPYC).", "r²SCAN relaxation of the glass in our DFT code, 6 runs (103 atoms): 117 to 565 s each on 16 vCPUs (AMD EPYC, Intel Xeon).", "levels of the glass in our DFT code, once with HSE06 and twice with dielectric-dependent PBE0, 6 runs (103 atoms): 446 to 1,844 s each on 16 vCPUs (AMD EPYC, Intel Xeon).", "melt and quench of the insulator on the channel with PET-MAD, 10 runs (286 atoms): 1,303 to 2,314 s each on 16 vCPUs (AMD EPYC).", "r²SCAN relaxation of the stack in our DFT code, 10 runs (376 atoms): 416 to 977 s each on 16 vCPUs (AMD EPYC)."]}